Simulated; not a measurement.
{"formula": "InPu2F8", "space_group": "Cm", "property": "relaxed structure and formation energy", "method": {"name": "r²SCAN+U (U = 1 eV on Pu)", "program": "dft", "known_error": "On 18 oxides and halides of Np and Pu in our tests, each left out of the fit of its elements' energies, it missed measured formation enthalpies by 0.04 eV per atom on average, but, partly against estimated enthalpies, it put some halides 0.05 to 0.27 too low."}, "notes": ["A learned potential took the relaxation's first steps, and DFT finished it. No distortion of lower symmetry was looked for, except any that an order of spins or orbitals brings, so the crystal may be unstable against one.", "The values with spin–orbit coupling rest on a further run, with no atom moved and the spins started along c. All the others leave it out.", "The hull is built from a list of measured and predicted phases of these elements, in the same method. Most of those were relaxed by a learned potential and then loosely by DFT, which in a few left the potential's cell as it was.", "The energies of the metals with a U, and of O₂, F₂ and Cl₂, each have a shift that is fitted to measured formation enthalpies.", "The density takes Pu's mass number as 244.", "The states at the Fermi level are averaged over about 0.1 eV.", "A label such as F1 counts that element's sites, in the structure's order.", "The formation energy is relative to tetragonal In, Pu's fitted energy and F₂'s fitted energy.", "Our list of phases has no other structure of this formula, so none was compared.", "The moments on plutonium are the spins alone, without the orbital moment, which opposes the spin and is usually as large or larger. The real moments on plutonium, and their order, may be quite different, or they may vanish. With five 5f electrons plutonium's real moment is about 1 μB at most, and with six it is zero, so a larger spin here doesn't mean a larger real moment.", "Plutonium has no stable isotope, so this crystal is radioactive.", "The formation energy isn't corrected for spin–orbit coupling.", "r²SCAN+U can choose the wrong magnetic order, or give one to a crystal that really has none."], "caution": "Some of these results are doubtful; see the notes after them.", "structure": {"cell": {"a": 7.145, "b": 11.061, "c": 4.44, "beta": 98.67}, "sites": [["In", "2a", 0, 0, 0], ["Pu", "4b", 0.0122, 0.3246, 0.4373], ["F", "2a", 0.403, 0, 0.1877], ["F", "2a", 0.6151, 0, 0.7027], ["F", "4b", 0.0105, 0.2667, 0.9406], ["F", "4b", 0.2012, 0.1512, 0.5076], ["F", "4b", 0.3196, 0.3536, 0.3557]], "relaxed_in": "r²SCAN+U (U = 1 eV on Pu)", "before_relaxation": {"source": "a calculated one from the Alexandria database", "space_group": "Cm", "cell": {"a": 7.156, "b": 11.255, "c": 4.489, "beta": 97}, "sites": [["In", "2a", 0, 0, 0], ["Pu", "4b", 0.0065, 0.3258, 0.4429], ["F", "2a", 0.3999, 0, 0.1962], ["F", "2a", 0.616, 0, 0.6894], ["F", "4b", 0.0054, 0.282, 0.942], ["F", "4b", 0.1941, 0.1521, 0.5143], ["F", "4b", 0.3183, 0.3496, 0.3569]]}}, "values": {"formation_energy_eV_per_atom": -3.63, "energy_above_hull_meV_per_atom": 131, "band_gap_eV": 0.0, "states_at_fermi_level_per_eV_per_atom": 0.77, "unenhanced_sommerfeld_coefficient_mJ_per_K2_per_mol_of_atoms": 1.81, "density_g_per_cm3": 7.23, "volume_Å3_per_atom": 15.77, "magnetic_order": "ferromagnetic", "kind_of_order_is_decided_in_this_method": false, "net_moment_μB_per_formula_unit": 9.0, "band_gap_with_spin_orbit_eV": 0.0, "states_at_fermi_level_with_spin_orbit_per_eV_per_atom": 0.77, "dimensions_of_bonding": 3, "is_polar": true, "nearest_neighbours_Å": {"Pu–F": 2.29, "In–F": 2.72}, "neighbours": {"In": "10 F at 2.72 to 3.25 Å [2 more F at 3.37 Å]", "Pu": "8 F at 2.29 to 2.40 Å", "F1, F2 and F5": "2 Pu at 2.30 to 2.40 Å (113 to 114° apart) and 1 In at 2.72 to 2.87 Å", "F3": "2 Pu at 2.29 and 2.33 Å (148° apart) and 1 In at 2.96 Å", "F4": "2 Pu at 2.31 and 2.34 Å (116° apart) and 2 In at 2.99 and 3.25 Å"}, "shortest_distances_of_other_pairs_Å": {"Pu–Pu": 3.88}, "lowest_mixture_of_other_formulas": [{"formula": "PuF3", "space_group": "P6_3cm", "share_of_atoms": 0.727, "formation_energy_eV_per_atom": -4.229, "structure_is_by_analogy": true}, {"formula": "InF2", "space_group": "C2/c", "share_of_atoms": 0.273, "formation_energy_eV_per_atom": -2.512, "structure_is_from": "Alexandria"}], "energy_above_that_mixture_meV_per_atom": 131}, "notes_on_the_results": {"notes": ["Through its 10 F, In shares faces with 2 Pu, edges with 2 In and 4 Pu, and corners with 6 Pu. Through its 8 F, Pu shares a face with 1 In, edges with 2 In and 3 Pu, and corners with 3 In and 2 Pu.", "The magnetic order is undecided, since the lowest states are too close to rank with confidence.", "Occupations of the f shells' natural orbitals, out of 1 for each spin, with U = 1 eV on Pu: Pu, majority 0.99 × 4, 0.53, 0.09, 0.05 and minority 0.07, 0.04, 0.03 × 4, 0.02. These 5f orbitals are found without spin–orbit coupling, which would mix them, so the real states are combinations of them.", "The electrons with a U may settle in several states, and this is the lowest that a search found in this cell.", "Any gap is under 0.05 eV. Its Fermi level lies less than 0.1 eV above a gap of about 0.9 eV, with 1 electron between them for every 11 atoms, and less than 0.1 eV below a gap of about 0.7 eV, with 1 hole between them for every 11 atoms.", "The crystal comes out as a metal with its U, which suits insulators: a U favours moments, and an order of charges or orbitals that would open a gap can be missed."]}, "run_times": {"relaxation_and_ground_state": ["The learned potential PET-OMat, first guess at the structure, which DFT may not use (11 atoms): 9 s on 4 vCPUs (AMD EPYC).", "r²SCAN+U single point, with its SCF unconverged (11 atoms, 60 k-points, spin-polarised): 5.3 min on 4 vCPUs (Intel Xeon).", "r²SCAN+U single point, 10 runs (spin-polarised): from 60 s (11 atoms, 120 k-points, light settings) to 11 min (44 atoms, 32 k-points, light settings) on 16 vCPUs, summing to 36 min.", "r²SCAN+U single point, 6 runs (11 atoms, spin-polarised): from 39 s (36 k-points, light settings) to 3.8 min (128 k-points, light settings) on 4 vCPUs (Intel Xeon), summing to 15 min.", "r²SCAN+U search for the lowest filling of the orbitals, 2 runs (11 atoms, 16 k-points, spin-polarised, light settings): 52 s to 3.1 min each on 4 vCPUs (Intel Xeon).", "r²SCAN+U relaxation, 7 runs (spin-polarised): from 9.1 min (11 atoms, 540 k-points, 2 steps) to 84 min (22 atoms, 112 k-points, 20 steps) on 16 vCPUs, summing to 3.5 h.", "r²SCAN+U relaxation (11 atoms, 576 k-points, spin-polarised, 2 steps): 5.2 min on 32 vCPUs (Intel Xeon).", "r²SCAN+U relaxation, with its SCF unconverged (11 atoms, 576 k-points, spin-polarised): 12 min on 16 vCPUs (Intel Xeon).", "r²SCAN+U single point with band energies, 2 runs (11 atoms, 576 k-points, spin-polarised): 2.6 min (bands at 48 k-points) and 3.1 min (bands at 382 k-points) on 16 vCPUs (Intel Xeon).", "r²SCAN+U single point with density of states (11 atoms, 128 k-points, 1,024-point k-mesh for the density of states, spin-polarised): 75 s on 16 vCPUs (Intel Xeon).", "r²SCAN+U+SOC single point with density of states (11 atoms, 128 k-points, 1,024-point k-mesh for the density of states): 8.8 min on 16 vCPUs (Intel Xeon).", "Together these used 77 vCPU-hours."]}}